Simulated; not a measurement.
{"formula": "Ti8FeAg3", "space_group": "P4/mmm", "property": "Mössbauer parameters", "of": {"nucleus": "57Fe"}, "method": {"name": "r²SCAN", "program": "dft", "known_error": "In our tests its isomer shifts missed 37 measured ones by 0.07 mm/s on average, and its splittings were typically a quarter off, but far more in FeSi, FeP and FeSe and where d orbitals are nearly degenerate."}, "notes": ["The parameters are for atoms at rest. Velocities are for the γ ray of 14.41 keV. The splitting has the sign of eQVzz, for the excited level's tabulated quadrupole moment Q of +160 mb (Stone, IAEA, INDC(NDS)-0833, 2021).", "The isomer shift is against α-iron, at room temperature, from the density at the nucleus by a straight line that is fitted to the measured shifts of 37 sites.", "The remaining notes are on the crystal's structure and ground state.", "r²SCAN puts the magnetic metals Cr, Fe and Co too low in energy beside many of their compounds, so one that has been made can seem unstable, most of all where that element is among its competing phases."], "values": {"sites": {"Fe": {"isomer_shift_mm_per_s": -0.3, "quadrupole_splitting_mm_per_s": 0.18, "Vzz_1e21_V_per_m2": 1.06, "asymmetry": 0, "Vzz_axis": "along c"}}}, "structure": {"cell": {"a": 2.946, "c": 22.587}, "sites": [["Ti", "2g", 0, 0, 0.1481], ["Ti", "2g", 0, 0, 0.3278], ["Ti", "2h", 0.5, 0.5, 0.065], ["Ti", "2h", 0.5, 0.5, 0.41], ["Fe", "1a", 0, 0, 0], ["Ag", "1b", 0, 0, 0.5], ["Ag", "2h", 0.5, 0.5, 0.238]], "relaxed_in": "r²SCAN", "starting_structure": "a guess, made by putting other elements into another crystal's structure, and relaxing or resizing it with learned potentials"}, "ground_state": {"method": "r²SCAN", "program": "dft", "energy_above_hull_meV_per_atom": 11, "magnetic_order": "none"}, "notes_on_the_results": {"notes": ["By Löwdin's projections, Fe's d orbitals hold 7.02 electrons, and dxy + dx²−y² − (dxz + dyz)/2 − dz² is +0.03, with z along the axis of Vzz. These counts move charge from anions to cations, so they compare only between sites with like neighbours, and to about 0.03 electron. A positive imbalance makes Vzz more positive, but uneven p orbitals, which aren't counted, often outweigh it."]}, "run_times": {"this_property": ["r²SCAN single point with electric field gradients (12 atoms, 900 k-points): 14 s on 16 vCPUs (AMD EPYC).", "r²SCAN single point with electric field gradients (12 atoms, 576 k-points): 55 s on 4 vCPUs (Intel Xeon).", "r²SCAN single point (12 atoms, 576 k-points): 70 s on 4 vCPUs (Intel Xeon).", "Together these used 12 vCPU-minutes."]}}